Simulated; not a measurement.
{"material": "amorphous Si₈₆B₇Zr₇ oxynitride with 74% N", "family": "silicate glasses and oxynitrides", "design": {"base": "Si", "second": "B", "second_percent": 7, "third": "Zr", "third_percent": 7, "fourth": null, "fourth_percent": 0, "nitrogen": 74}, "nominal_atomic_percent": {"B": 2.88, "N": 43.6, "O": 15.32, "Si": 35.33, "Zr": 2.88}, "method": "One cell of this glass, which learned potentials quenched from the melt and DFT then relaxed. One cell's values scatter about the glass's. Springs kept the hot anions from pairing. So fast a quench leaves more disorder than a real glass has, and the composition may really crystallise or unmix. VASP then calculated the cells in r²SCAN+rVV10 at one k-point, without spin. A cell counts as relaxed if no force is over 0.15 eV/Å. A learned potential proposes how the ions follow a strain or a field, and directions in which it slides are pinned. That can leave one cell's modulus a fifth too high. The moduli are Voigt's averages, an upper bound. Neighbours are counted within 1.32 times the cation's usual distance to its three nearest anions, and their means are over the cations. The mean bond length averages each kind of bond's median. The formation energy is from the elements' crystals and molecules, whose runs had their own cutoff and k-meshes, with no correction. The electrons' responses are plain r²SCAN's. The spectrum is of independent electrons on a finer mesh, with the empty bands raised by HSE06's shift. Tauc's line is fitted where α is 30,000 to 200,000 per cm, and no gap is given where it ends well below the cells' lowest transitions. The index is at 633 nm, from ε∞ in a finite field, with that spectrum's dispersion.", "check_against_measurements": {"summary": "Against measurements on dense films and bulk glasses of oxides and oxynitrides, this method's mean error, and its root-mean-square error in a change, were: density 1% low and 5% (45 cases); Young's modulus 18% low and 21% (29 cases); index 1% high and 3% (34 cases); dielectric constant κ 3% low and 37% (76 cases); Tauc gap 13% low and 23% (31 cases, and 1 with no value). Over amorphous materials of all sorts, they were 1% high and 2% for 50 bond lengths, and 1% high and 13% for 53 coordination numbers. No formation energy or thermal conductivity was compared.", "properties": {"density": {"bar": "met", "least_change_taken_as_resolved": "12%"}, "Young's modulus": {"bar": "missed, with an error in a change of 21% (23% among films), against a bar of 11% and 64% for predicting no change", "least_change_taken_as_resolved": "26%"}, "refractive index": {"bar": "missed, with an error in a change of 4.1% among films, against a bar of 3.5% and 19% for predicting no change", "least_change_taken_as_resolved": "7%"}, "dielectric constant κ": {"bar": "missed, with an error in a change of 37% (45% among films), against a bar of 15% and 90% for predicting no change", "least_change_taken_as_resolved": "45%"}, "Tauc gap": {"bar": "missed, with an error in a change of 23%, against a bar of 9% and 39% for predicting no change", "least_change_taken_as_resolved": "26%"}, "mean bond length": {"bar": "missed, with an error in a change of 2.7% among films, against a bar of 2% and 22% for predicting no change", "least_change_taken_as_resolved": "4%"}, "mean coordination number": {"bar": "missed, with an error in a change of 13% (15% among films), against a bar of 10% and 69% for predicting no change", "least_change_taken_as_resolved": "17%"}}}, "atoms_in_the_cell": {"B": 2, "N": 44, "O": 15, "Si": 36, "Zr": 3}, "density_g_per_cm3": 3.049, "youngs_modulus_gpa": 187.654, "mean_coordination": 4.098, "mean_bond_length_angstrom": 1.758, "formation_energy_ev_per_atom": -1.517, "bulk_modulus_gpa": 130.099, "shear_modulus_gpa": 74.49, "failures": [], "structure_from_the_learned_potential": {"cubic_cell_side_angstrom": 10.58, "positions_angstrom": {"B": [[0.373, 2.914, 5.155], [3.625, 0.322, 0.585]], "N": [[6.428, 10.413, 3.746], [7.997, 4.511, 10.528], [4.92, 9.725, 6.297], [1.379, 1.904, 5.248], [9.183, 1.761, 0.405], [1.576, 2.469, 0.046], [1.329, 6.551, 1.249], [7.674, 6.881, 4.912], [10.501, 5.498, 9.314], [9.418, 7.09, 0.715], [3.01, 8.707, 8.155], [2.382, 10.423, 1.023], [5.163, 4.033, 9.854], [2.323, 2.148, 2.752], [3.841, 0.766, 4.357], [2.771, 3.281, 8.3], [9.868, 10.328, 5.191], [8.666, 1.012, 7.527], [0.4, 3.991, 4.156], [8.82, 10.182, 2.39], [5.967, 1.177, 9.275], [7.142, 10.187, 0.661], [3.666, 3.398, 5.361], [5.965, 8.98, 8.835], [5.944, 1.8, 5.955], [4.116, 5.141, 7.513], [2.83, 5.758, 9.999], [9.685, 5.849, 3.06], [6.561, 8.124, 2.613], [4.029, 6.803, 2.061], [6.181, 4.778, 5.733], [6.77, 5.902, 8.354], [6.238, 6.685, 0.107], [6.546, 2.677, 1.128], [0.941, 10.39, 3.437], [8.559, 7.642, 8.852], [10.209, 4.106, 1.087], [5.024, 6.849, 4.54], [8.349, 3.34, 2.709], [10.239, 6.324, 5.75], [2.039, 9.986, 6.011], [6.351, 5.294, 2.729], [4.008, 1.77, 0.512], [5.634, 2.767, 3.71]], "O": [[1.871, 0.618, 8.454], [9.719, 9.752, 10.381], [0.037, 2.57, 8.806], [4.557, 9.952, 0.284], [9.968, 2.877, 6.077], [10.075, 8.089, 3.436], [7.779, 9.435, 6.525], [5.393, 7.392, 6.941], [8.587, 3.912, 7.826], [0.025, 9.563, 7.599], [3.151, 4.286, 1.576], [3.429, 8.733, 4.097], [2.162, 6.322, 4.191], [0.74, 7.935, 9.523], [1.621, 4.79, 6.365]], "Si": [[9.744, 8.191, 9.947], [5.918, 10.222, 10.074], [2.865, 2.197, 4.405], [3.589, 7.136, 3.737], [1.245, 6.457, 9.999], [5.582, 1.134, 4.326], [8.195, 3.07, 0.975], [7.094, 9.686, 2.34], [0.923, 0.263, 5.106], [9.262, 6.761, 4.442], [3.009, 4.073, 6.77], [0.99, 5.458, 5.018], [6.596, 3.578, 2.617], [10.522, 2.747, 0.032], [10.454, 6.976, 2.059], [9.828, 4.179, 2.862], [8.786, 0.103, 0.738], [2.926, 5.86, 1.183], [9.261, 10.15, 6.782], [5.602, 5.77, 7.069], [3.702, 4.583, 9.081], [6.369, 5.858, 4.367], [9.366, 2.534, 7.544], [2.049, 0.48, 2.431], [6.875, 7.509, 9.213], [6.5, 5.132, 9.929], [9.94, 9.799, 3.549], [5.829, 6.809, 1.827], [3.553, 9.903, 5.261], [5.448, 2.386, 10.421], [1.748, 2.116, 8.953], [1.752, 9.703, 7.688], [9.457, 5.402, 0.114], [5.415, 3.308, 5.339], [2.796, 2.742, 1.24], [4.57, 8.676, 7.676]], "Zr": [[9.145, 5.858, 7.683], [6.56, 0.484, 7.351], [6.276, 8.548, 4.904]]}}, "structure_relaxed_by_dft": {"cubic_cell_side_angstrom": 10.561, "positions_angstrom": {"B": [[0.374, 2.904, 5.151], [3.59, 0.316, 0.563]], "N": [[6.425, 10.386, 3.759], [7.993, 4.504, 10.495], [4.905, 9.712, 6.301], [1.377, 1.894, 5.245], [9.181, 1.76, 0.41], [1.58, 2.491, 0.03], [1.329, 6.544, 1.239], [7.659, 6.869, 4.93], [10.493, 5.495, 9.282], [9.403, 7.087, 0.701], [2.998, 8.658, 8.142], [2.33, 10.405, 0.972], [5.164, 4.013, 9.821], [2.307, 2.13, 2.733], [3.844, 0.771, 4.37], [2.775, 3.272, 8.272], [9.835, 10.322, 5.194], [8.64, 1.002, 7.538], [0.404, 3.992, 4.165], [8.796, 10.178, 2.386], [5.941, 1.164, 9.262], [7.124, 10.16, 0.66], [3.657, 3.402, 5.337], [5.95, 8.956, 8.827], [5.928, 1.792, 5.952], [4.125, 5.126, 7.489], [2.838, 5.75, 9.977], [9.669, 5.85, 3.058], [6.547, 8.103, 2.623], [4.041, 6.791, 2.063], [6.198, 4.753, 5.73], [6.77, 5.89, 8.335], [6.229, 6.66, 0.103], [6.546, 2.678, 1.124], [0.927, 10.373, 3.433], [8.547, 7.636, 8.822], [10.183, 4.101, 1.084], [5.013, 6.812, 4.562], [8.34, 3.34, 2.716], [10.231, 6.335, 5.743], [2.03, 9.94, 5.998], [6.348, 5.283, 2.729], [3.996, 1.764, 0.512], [5.627, 2.757, 3.706]], "O": [[1.866, 0.616, 8.422], [9.695, 9.748, 10.348], [0.034, 2.565, 8.773], [4.528, 9.923, 0.285], [9.94, 2.858, 6.067], [10.039, 8.092, 3.441], [7.751, 9.41, 6.507], [5.385, 7.379, 6.94], [8.562, 3.911, 7.823], [0.018, 9.54, 7.588], [3.161, 4.288, 1.571], [3.461, 8.724, 4.084], [2.165, 6.323, 4.187], [0.743, 7.937, 9.504], [1.612, 4.788, 6.37]], "Si": [[9.724, 8.187, 9.917], [5.895, 10.191, 10.061], [2.859, 2.189, 4.386], [3.6, 7.117, 3.736], [1.254, 6.454, 9.965], [5.576, 1.129, 4.323], [8.199, 3.081, 0.976], [7.074, 9.665, 2.339], [0.918, 0.257, 5.111], [9.246, 6.763, 4.44], [3.005, 4.073, 6.747], [0.993, 5.46, 5.019], [6.592, 3.566, 2.619], [10.511, 2.753, 0.022], [10.43, 6.971, 2.05], [9.818, 4.177, 2.868], [8.765, 0.11, 0.733], [2.93, 5.864, 1.181], [9.233, 10.128, 6.784], [5.609, 5.758, 7.046], [3.705, 4.569, 9.055], [6.363, 5.834, 4.368], [9.337, 2.529, 7.533], [1.984, 0.477, 2.381], [6.869, 7.494, 9.197], [6.499, 5.112, 9.9], [9.906, 9.801, 3.556], [5.835, 6.787, 1.822], [3.544, 9.89, 5.253], [5.441, 2.375, 10.41], [1.75, 2.114, 8.926], [1.747, 9.669, 7.68], [9.448, 5.401, 0.1], [5.407, 3.299, 5.336], [2.794, 2.747, 1.233], [4.564, 8.655, 7.669]], "Zr": [[9.132, 5.854, 7.65], [6.542, 0.491, 7.347], [6.255, 8.526, 4.915]]}}, "run_times": ["melt and quench on the learned potential PET-MAD-S 1.6 (with VASP's single points, to correct its pressure), 6 runs (100 to 102 atoms): 6,770 to 7,861 s each on 4 vCPUs (AMD EPYC).", "r²SCAN+rVV10 relaxation in VASP, 6 runs (100 to 102 atoms): 237 to 538 s each on 16 vCPUs (AMD EPYC).", "r²SCAN response to a field in VASP, 4 runs (100 to 102 atoms): 1,034 to 1,569 s each on 16 vCPUs (AMD EPYC).", "r²SCAN+rVV10 force constants in VASP, 4 runs (100 to 102 atoms): 300 to 538 s each on 16 vCPUs (AMD EPYC, Intel Xeon).", "r²SCAN+rVV10 elastic constants in VASP, 6 runs (100 to 102 atoms): 491 to 1,056 s each on 16 vCPUs (AMD EPYC, Intel Xeon).", "HSE06 levels in VASP, 4 runs (100 to 102 atoms): 127 to 248 s each on 16 vCPUs (AMD EPYC).", "r²SCAN optical spectrum in VASP, 4 runs (100 to 102 atoms): 533 to 943 s each on 16 vCPUs (AMD EPYC)."]}